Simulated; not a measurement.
{"formula": "Be3Mn4Si3O12S", "space_group": "P-43n", "property": "relaxed structure and ground state", "method": {"name": "revPBE", "program": "dft", "in_general": "The crystal is relaxed with density functional theory in a plane-wave PAW code, using revPBE, a GGA functional, with spin. DFT starts from a learned potential's guess (PET-MAD or PET-OMat) where that lies near the starting structure, and from the starting structure too where the guess goes far. A few collinear magnetic orders are tried wherever a moment survives, and the relaxation keeps the starting symmetry unless such an order lowers it. All this is at 0 K, for perfectly ordered crystals, without zero-point energy, spin–orbit coupling, a Hubbard U or long-range dispersion forces."}, "structure": {"cell": {"a": 8.375}, "sites": [["Be", "6c", 0.25, 0.5, 0], ["Mn", "8e", 0.1679, 0.1679, 0.1679], ["Si", "6d", 0.25, 0, 0.5], ["O", "24i", 0.0857, 0.36, 0.6406], ["S", "2a", 0, 0, 0]], "relaxed_in": "revPBE", "starting_structure": "a calculated one from the Materials Project", "before_relaxation": {"space_group": "P-43n", "cell": {"a": 8.387}, "sites": [["Be", "6c", 0.25, 0.5, 0], ["Mn", "8e", 0.1713, 0.1713, 0.1713], ["Si", "6d", 0.25, 0, 0.5], ["O", "24i", 0.0818, 0.3583, 0.6416], ["S", "2a", 0, 0, 0]]}}, "values": {"volume_Å3_per_atom": 12.77, "density_g_per_cm3": 3.14, "formation_energy_eV_per_atom": -2.154, "band_gap_eV": 2.75, "least_direct_gap_eV": 2.78, "magnetic_order": "antiferromagnetic", "net_spin_moment_μB_per_formula_unit": 0.0, "largest_atomic_spin_moment_μB": 3.99}, "notes_on_the_results": {"notes": ["Relaxed Be₃Mn₄Si₃O₁₂S: space group P-43n, 46 atoms in the primitive cell, 12.77 Å³ per atom, 3.14 g/cm³", "Neighbours: Be has 4 O at 1.66 Å [BeO₄ tetrahedron]. Mn has 3 O at 2.09 Å and 1 S at 2.44 Å [MnO₃S tetrahedron, angles 102 to 116°]. Si has 4 O at 1.65 Å [SiO₄ tetrahedron]. O has 1 Si at 1.65 Å, 1 Be at 1.66 Å and 1 Mn at 2.09 Å. S has 4 Mn at 2.44 Å. The shortest Be–Si distance is 2.96 Å, Be–Mn 3.19 Å, Mn–Si 3.19 Å and Mn–Mn 3.98 Å.", "Formation energy: −2.154 eV per atom, from hcp Be (space group P6_3/mmc), α-Mn (space group I-43m, taken as ferrimagnetic, unlike the real metal), Si (space group Fd-3m), O₂ molecules and orthorhombic S₈ (space group Fddd).", "Magnetism: antiferromagnetic, with no net moment. Spins are opposed in 2/3 of the Mn–Mn pairs at 3.98 Å and in 2/3 at 4.62 Å. The spins form alternating (100) layers, 1.4 to 2.8 Å apart. The moments within atomic spheres, whose radii are about 0.4 of each atom's shortest bond and so grow with it, are Mn ±3.99, O ±0.03 μB.", "This is the lowest state found from 22 collinear starts. On the structure relaxed from parallel spins, rougher runs with fewer k-points give the states these energies in meV per Mn, by the share of Mn–Mn pairs that are opposed: this order (2/3 at 4.03 Å, 2/3 at 4.61 Å and 2/3 at 6.23 Å), −42; 2/3 at 4.03 Å, 2/3 at 4.61 Å and 1/3 at 6.23 Å, −42; 2/3 at 4.03 Å, half at 4.61 Å and 2/3 at 6.23 Å, −42; 2/3 at 4.03 Å, half at 4.61 Å and 1/3 at 6.23 Å, −41; parallel, 0. With each relaxed and with the full k-points, this state lies 45 meV per Mn below parallel spins. The list leaves out further states, from −41 up.", "Band gap (revPBE): 2.75 eV, indirect, from M to Γ. The least direct gap is 2.78 eV, at Γ."]}, "run_times": {"this_calculation": ["The learned potential PET-OMat, first guess at the structure, which DFT may not use (46 atoms): 10 s on 4 vCPUs (Intel Xeon).", "revPBE single point, 5 runs (46 atoms, spin-polarised): from 16 s (16 k-points, light settings) to 77 s (3×3×3 k-mesh) on 4 vCPUs, summing to 3.1 min.", "revPBE single point, 21 runs (spin-polarised): from 8 s (92 atoms, 2×2×2 k-mesh, light settings) to 63 s (46 atoms, 5×5×5 k-mesh) on 16 vCPUs, summing to 7.6 min.", "revPBE relaxation, 3 runs (46 atoms, 3×3×3 k-mesh, spin-polarised, 5 steps): 23 to 73 s each on 16 vCPUs, summing to 2.1 min.", "revPBE single point with band energies, 2 runs (46 atoms, 5×5×5 k-mesh, spin-polarised): 1.8 min (bands at 27 k-points) and 1.9 min (bands at 71 k-points) on 16 vCPUs (AMD EPYC).", "Together these used 3.8 vCPU-hours."]}}